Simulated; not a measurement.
{"formula": "Rb2MoI2Br4", "space_group": "C2/m", "property": "effective masses", "method": {"name": "r²SCAN+U+rVV10 without spin–orbit coupling or phonons, as the bare bands' conductivity masses, averaged over each edge's carriers at 300 K", "program": "The DFT code and BoltzTraP2 26.3.1", "known_error": "We have no test on magnets, whose masses depend strongly on the functional and the U."}, "notes": ["A carrier's mass is the harmonic mean over directions.", "The distance to the next band is the least at one k-point, among the states within 0.1 eV of the edge.", "Spin–orbit coupling on its heavy atoms can change the masses markedly.", "The moments are held in their order, which a real crystal may have lost at 300 K. Another order, even of nearly the same energy, can halve or double a heavy mass.", "Values are capped at 50 mₑ. A heavier mass is only rough, and the interpolation's noise can make it far too light.", "These masses can depend strongly on the U, and with the same U two codes differed by a quarter in one of our tests. Real carriers in such a crystal may hop as small polarons, which are left out.", "The remaining notes are on the crystal's structure and ground state.", "r²SCAN+U+rVV10 can choose the wrong magnetic order, or give one to a crystal that really has none."], "caution": "Some of these results are doubtful; see the notes after them.", "values": {"electron_mass_mₑ": 1.7, "electron_masses_by_direction_mₑ": {"along b": 1.1, "along c": 1.2, "normal to the bc plane": "over 50"}, "electron_density_of_states_mass_mₑ": 2.5, "effective_density_of_conduction_states_at_300_K_per_cm3": 9.8e+19, "distance_to_the_next_conduction_band_of_its_spin_eV": 1.29, "hole_mass_mₑ": 1.6, "hole_masses_by_direction_mₑ": {"at 2° from the normal to the bc plane": 0.79, "at 2° from c": 3.2, "along b": 3.3}, "hole_density_of_states_mass_mₑ": 3.6, "effective_density_of_valence_states_at_300_K_per_cm3": 1.7e+20, "distance_to_the_next_valence_band_of_its_spin_eV": 0.0}, "structure": {"cell": {"a": 13.573, "b": 7.45, "c": 7.481, "beta": 123.58}, "sites": [["Rb", "4i", 0.2491, 0, 0.7709], ["Mo", "2a", 0, 0, 0], ["I", "4i", 0.2475, 0, 0.277], ["Br", "8j", 0.0123, 0.2411, 0.7724]], "relaxed_in": "r²SCAN+U+rVV10 (U = 2.7 eV on Mo)", "starting_structure": "a calculated one, made by putting other elements into a structure from the Materials Project or the Crystallography Open Database and relaxing it with the learned potential PET-OMat"}, "ground_state": {"method": "r²SCAN+U+rVV10", "program": "dft", "energy_above_hull_meV_per_atom": 74, "magnetic_order": "antiferromagnetic"}, "notes_on_the_results": {"notes": ["Electrons: 1.05 mₑ along b, 1.23 along c and 32000 normal to the bc plane, with a harmonic mean of 1.70. Their density-of-states mass, with all bands and valleys, is 2.48 mₑ. At the edge's own wavevector, the next band of its spin lies 1.31 eV higher. Among the states within 0.1 eV of the edge, that vertical distance falls to about 1.29 eV.", "The gap of these bands, 0.63 eV, is well under HSE06's, 1.16, so their edges may be other states than the real ones, or have other shapes.", "The magnetic cell is twice as large as the crystal's primitive cell. That folds the bands, so the next band can be the same one, brought from another wavevector.", "The remaining notes are on the crystal's structure and ground state.", "The gap in r²SCAN+U+rVV10 may be too narrow, but a U on Mo or W can also open a gap in a crystal that is really a metal."]}, "run_times": {"this_property": ["r²SCAN+U+rVV10 single point with band energies, 5 runs (18 atoms, 64 k-points, spin-polarised): from 14 s (bands at 30 k-points) to 2.1 min (bands at 320 k-points) on 16 vCPUs, summing to 6.8 min.", "BoltzTraP2, band interpolation and Boltzmann transport (18 atoms, 20 bands, 467 irreducible k-points): 5 s on 4 vCPUs (AMD EPYC).", "Together these used 1.8 vCPU-hours."]}}